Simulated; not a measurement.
{"material": "amorphous SiO₂/largely crystalline HfO₂ with an oxide layer of 75% La and 25% Sm", "family": "dipole layers between amorphous silica and largely crystalline hafnia", "design": {"dopant": "La", "codopant": "Sm", "share": 25}, "added_cations_1e14_per_cm2": {"La": 5.44, "Sm": 1.81}, "method": "Learned potentials made this structure. NEP89 quenched the two films, and PET-MAD relaxed them, and then, with every mass set to 25 u, melted the middle of the stack at 5000 K, held it at 3200 K for 4.5 ps, cooled it to 1400 K in 9 ps and then to 100 K, and relaxed it. r²SCAN in our DFT code at 500 eV (PAW, Γ point, dipole correction) then relaxed it for up to 12 steps, towards 0.12 eV/Å. Atoms tagged 0 stayed where the potentials put them, and those tagged 2 moved as one body. The undoped stacks' and crystalline oxides' values were calculated beforehand in our DFT code, with the same PAW files. A threshold shift is the vacuum step of a blank, which is the same stack with a layer of HfO₂, less this stack's. The learned potential is poor for open 4f shells, so it melted Y in place of Sm, and only the DFT relaxation tells the two apart. There Sm is trivalent, with its 4f electrons held in the core, so their levels are left out of the gap.", "check_against_measurements": "This method missed its check: for six elements, differences between mean shifts were 0.32 V off, where 0.25 was allowed and predicting no change gives 0.44. That supports a large change's direction, and not its size. The other quantities are unchecked. No measured shift was compared for Sm.", "limits": "There is no silicon channel, gate metal or fixed charge, and the layer was put at the interface by hand. The potentials have no explicit long-range electrostatics. PET-MAD's energies favour large dipoles more than r²SCAN's do, so it probably exaggerates differences between layers. The slab's free faces can set its gap. The melt's height is fixed by an assumed volume for each oxide, which the added thickness mostly repeats.", "note": "This is one small glass. Its step scatters from glass to glass by 0.6 to 1.2 V, depending on the layer, so only the mean of many is a prediction. A state's shares are as our DFT code divides it among the atoms, and another division would give other shares.", "caution": "Some of these results are doubtful; see the notes after them.", "zero_of_the_shifts": "The blank only adds HfO₂ to HfO₂, which should shift nothing, yet its vacuum step lies 0.26 ± 0.05 V from that of the stack with no layer, for an unknown cause. So the zero of these shifts is unsure by about that much, and those from the blank were mostly more negative than the measured ones.", "threshold_shift_of_all_cells_V": {"mean": -0.629, "standard_error": 0.072, "cells": 127, "mean_from_the_stack_with_no_layer": -0.373}, "r2SCAN": {"vacuum_step_hafnia_less_silica_eV": -1.151, "slab_gap_eV": 4.186, "highest_filled_state_shares": {"O": 0.94, "Si": 0.01, "Hf": 0.04, "La": 0.01, "Sm": 0.01}, "lowest_empty_state_shares": {"O": 0.39, "Si": 0.0, "Hf": 0.61, "La": 0.0, "Sm": 0.0}, "threshold_shift_V": -0.509, "largest_force_left_eV_per_angstrom": 0.107, "dopants": {"La": {"effective_coordination_number": 5.1, "oxygen_bond_angstrom": 2.436, "share_of_its_oxygens_on_Si": 0.52, "share_of_its_oxygens_on_Hf": 0.52}, "Sm": {"effective_coordination_number": 6.03, "oxygen_bond_angstrom": 2.345, "share_of_its_oxygens_on_Si": 0.38, "share_of_its_oxygens_on_Hf": 0.62}}, "Si_O_Si_bridges": 41, "oxygens_on_one_Si": 14, "O_O_bonds": 0}, "structure_from_the_learned_potentials": {"cell_angstrom": [10.5, 10.5, 29.0], "elements": "O O O O O O Si O O O O Si O Si O O O O O O Si Si O O O Si O O Si Si O O Si O O O Si Si O O O Si O Si O Si O O O O O Si Si Si O O Si Si O Si O Si O Si O O O Si O O O Si O Hf Hf O O Hf O Hf Hf O O Hf O O Hf O O O O O Hf Hf Hf O O O O O O Hf O Hf O O O Hf O Hf O Hf Hf Hf O O Hf O O O O O O Hf O O O O O O O O Hf O O O Hf Hf O O Hf Hf O O O La La O La La La La O O O O O O O O Sm O Sm O", "tags": "01110010100100101010101110010100001011001011010001100111001001001101110112221122112222222111111122212222122211122111112121111222112112212122211111111111111111111111", "positions_angstrom": [[5.513, 0.102, 5.356], [9.678, 0.767, 9.727], [2.983, 5.534, 12.628], [6.508, 7.166, 10.149], [1.048, 9.253, 6.119], [4.401, 6.578, 8.244], [4.307, 3.666, 9.478], [0.268, 1.223, 5.314], [6.355, 0.2, 9.9], [9.171, 1.807, 7.301], [7.974, 6.078, 5.186], [9.197, 1.848, 15.384], [6.774, 4.021, 6.165], [9.333, 6.546, 7.928], [9.342, 2.319, 11.97], [2.059, 8.61, 8.433], [8.197, 10.446, 11.781], [5.366, 3.629, 8.246], [9.738, 6.403, 9.515], [2.837, 3.448, 8.806], [5.271, 7.606, 9.217], [8.251, 4.642, 5.965], [5.487, 6.552, 12.386], [1.351, 7.476, 10.825], [9.848, 0.442, 14.833], [6.03, 10.327, 8.37], [4.247, 4.987, 6.202], [5.476, 9.88, 12.251], [10.263, 1.562, 8.453], [2.493, 7.563, 9.595], [8.074, 7.434, 7.373], [4.642, 2.486, 5.947], [9.298, 1.867, 5.68], [9.106, 3.44, 5.243], [0.899, 6.913, 13.92], [2.879, 0.58, 5.855], [6.61, 0.245, 11.53], [4.499, 5.317, 12.077], [4.71, 0.629, 7.829], [7.489, 8.835, 5.26], [10.086, 3.066, 14.651], [4.408, 0.924, 6.239], [2.002, 6.12, 9.016], [4.941, 2.476, 12.158], [7.22, 0.104, 7.316], [7.025, 6.686, 11.722], [5.75, 8.758, 8.132], [9.016, 5.047, 7.354], [2.831, 7.26, 6.299], [1.79, 2.097, 10.903], [0.236, 10.431, 12.005], [1.318, 0.357, 6.235], [1.547, 7.996, 7.025], [1.516, 3.289, 9.87], [7.931, 7.781, 12.496], [0.968, 4.615, 10.73], [7.268, 7.373, 5.94], [4.265, 6.544, 6.622], [6.433, 1.794, 12.155], [5.257, 3.793, 6.634], [1.049, 0.831, 7.772], [0.734, 6.068, 10.092], [5.643, 7.14, 5.98], [7.098, 10.354, 5.704], [4.566, 2.462, 10.558], [3.94, 8.073, 10.159], [0.276, 7.023, 7.308], [9.548, 0.87, 11.364], [7.692, 5.232, 11.793], [0.265, 3.025, 8.895], [8.124, 0.929, 5.042], [2.405, 6.29, 13.982], [7.148, 2.23, 18.621], [0.416, 1.802, 23.527], [0.417, 7.057, 23.525], [5.669, 2.955, 23.948], [2.202, 4.49, 20.263], [7.201, 6.132, 16.379], [9.17, 8.206, 23.95], [9.168, 9.642, 22.421], [0.455, 5.784, 19.716], [0.502, 6.919, 18.015], [2.162, 8.204, 23.951], [7.416, 7.058, 23.53], [7.416, 0.553, 21.94], [3.916, 0.552, 21.938], [2.167, 4.391, 22.428], [5.667, 8.206, 23.958], [9.167, 5.764, 23.899], [5.685, 5.016, 20.221], [9.481, 2.027, 16.977], [5.386, 10.439, 16.326], [7.54, 0.582, 19.769], [3.936, 6.31, 16.43], [0.4, 0.389, 19.851], [0.414, 4.185, 18.217], [7.42, 3.279, 22.134], [3.917, 5.804, 21.943], [0.42, 5.795, 21.946], [9.129, 4.477, 20.256], [0.418, 3.27, 22.136], [3.916, 7.055, 23.53], [5.664, 0.515, 23.895], [2.166, 9.64, 22.42], [2.439, 2.399, 16.395], [0.417, 8.519, 22.127], [2.169, 5.762, 23.9], [5.668, 4.395, 22.424], [5.539, 4.951, 16.275], [3.757, 0.653, 19.779], [4.366, 7.275, 18.516], [5.666, 9.643, 22.426], [9.17, 4.393, 22.427], [7.558, 5.858, 19.763], [8.248, 5.192, 14.984], [7.042, 7.274, 18.394], [2.164, 8.392, 18.452], [5.651, 10.273, 20.182], [2.165, 2.952, 23.956], [2.484, 10.102, 13.678], [3.917, 3.278, 22.139], [2.134, 7.035, 19.977], [4.218, 2.245, 18.634], [3.812, 5.79, 19.791], [9.376, 1.745, 19.839], [9.166, 0.512, 23.894], [3.918, 8.526, 22.141], [0.416, 0.545, 21.942], [3.311, 4.978, 17.95], [3.766, 9.798, 18.338], [7.416, 5.805, 21.946], [0.538, 9.649, 18.282], [5.618, 8.95, 17.78], [9.167, 2.954, 23.953], [5.665, 5.764, 23.898], [2.372, 5.275, 15.291], [7.417, 1.809, 23.523], [2.361, 3.196, 18.172], [7.416, 8.526, 22.139], [2.165, 0.51, 23.892], [3.916, 1.805, 23.524], [9.036, 3.196, 18.515], [9.249, 6.971, 19.935], [2.172, 9.824, 20.343], [4.391, 4.989, 10.464], [10.48, 5.655, 15.927], [4.586, 9.314, 14.386], [1.854, 1.723, 19.475], [9.693, 8.84, 13.495], [5.762, 2.275, 16.737], [2.635, 0.089, 11.481], [1.646, 1.751, 14.406], [5.659, 7.664, 16.16], [3.696, 7.17, 14.421], [2.661, 7.87, 16.653], [3.806, 1.727, 12.991], [9.117, 9.785, 20.28], [7.409, 9.892, 18.169], [8.879, 7.459, 16.202], [8.005, 4.913, 17.906], [8.155, 3.664, 13.227], [5.178, 3.975, 12.752], [9.16, 8.372, 18.22], [7.622, 2.163, 15.051]]}, "structure_after_r2SCAN": {"cell_angstrom": [10.5, 10.5, 29.0], "elements": "O O O O O O Si O O O O Si O Si O O O O O O Si Si O O O Si O O Si Si O O Si O O O Si Si O O O Si O Si O Si O O O O O Si Si Si O O Si Si O Si O Si O Si O O O Si O O O Si O Hf Hf O O Hf O Hf Hf O O Hf O O Hf O O O O O Hf Hf Hf O O O O O O Hf O Hf O O O Hf O Hf O Hf Hf Hf O O Hf O O O O O O Hf O O O O O O O O Hf O O O Hf Hf O O Hf Hf O O O La La O La La La La O O O O O O O O Sm O Sm O", "tags": "01110010100100101010101110010100001011001011010001100111001001001101110112221122112222222111111122212222122211122111112121111222112112212122211111111111111111111111", "positions_angstrom": [[5.513, 0.102, 5.356], [9.602, 0.69, 9.619], [3.009, 5.268, 12.405], [6.524, 7.134, 10.06], [1.048, 9.253, 6.119], [4.401, 6.578, 8.244], [4.319, 3.598, 9.456], [0.268, 1.223, 5.314], [6.396, 0.209, 9.864], [9.171, 1.807, 7.301], [7.974, 6.078, 5.186], [9.215, 1.711, 15.199], [6.774, 4.021, 6.165], [9.333, 6.546, 7.928], [9.515, 2.139, 11.901], [2.059, 8.61, 8.433], [8.223, 10.311, 11.716], [5.366, 3.629, 8.246], [9.748, 6.401, 9.508], [2.837, 3.448, 8.806], [5.277, 7.603, 9.196], [8.251, 4.642, 5.965], [5.579, 6.388, 12.319], [1.4, 7.435, 10.78], [9.861, 0.383, 14.505], [6.03, 10.327, 8.37], [4.247, 4.987, 6.202], [5.517, 9.704, 12.114], [10.263, 1.562, 8.453], [2.523, 7.498, 9.541], [8.074, 7.434, 7.373], [4.642, 2.486, 5.947], [9.298, 1.867, 5.68], [9.106, 3.44, 5.243], [0.826, 6.685, 13.508], [2.879, 0.58, 5.855], [6.647, 0.11, 11.476], [4.58, 5.175, 11.996], [4.71, 0.629, 7.829], [7.489, 8.835, 5.26], [10.043, 3.02, 14.55], [4.408, 0.924, 6.239], [1.999, 6.073, 8.961], [4.958, 2.317, 12.078], [7.22, 0.104, 7.316], [7.067, 6.539, 11.551], [5.75, 8.758, 8.132], [9.016, 5.047, 7.354], [2.831, 7.26, 6.299], [1.828, 2.106, 10.953], [0.274, 10.237, 11.744], [1.318, 0.357, 6.235], [1.547, 7.996, 7.025], [1.533, 3.276, 9.897], [8.018, 7.579, 12.312], [0.958, 4.607, 10.723], [7.268, 7.373, 5.94], [4.265, 6.544, 6.622], [6.465, 1.658, 12.091], [5.257, 3.793, 6.634], [1.049, 0.831, 7.772], [0.744, 6.05, 10.064], [5.643, 7.14, 5.98], [7.098, 10.354, 5.704], [4.572, 2.354, 10.49], [3.945, 8.053, 10.138], [0.276, 7.023, 7.308], [9.567, 0.694, 11.254], [7.672, 5.07, 11.407], [0.269, 2.996, 8.941], [8.124, 0.929, 5.042], [2.342, 6.127, 13.643], [7.088, 2.185, 18.131], [0.349, 1.696, 22.989], [0.35, 6.951, 22.988], [5.602, 2.849, 23.411], [2.134, 4.4, 19.741], [7.124, 6.12, 15.887], [9.103, 8.1, 23.412], [9.1, 9.536, 21.884], [0.412, 5.708, 19.19], [0.5, 6.837, 17.483], [2.094, 8.098, 23.414], [7.349, 6.952, 22.993], [7.349, 0.446, 21.403], [3.849, 0.446, 21.401], [2.1, 4.285, 21.891], [5.6, 8.1, 23.42], [9.1, 5.658, 23.361], [5.633, 4.935, 19.689], [9.597, 1.724, 16.779], [5.316, 10.421, 15.97], [7.479, 0.518, 19.254], [3.885, 6.279, 16.016], [0.314, 0.353, 19.31], [0.348, 4.105, 17.701], [7.353, 3.173, 21.596], [3.85, 5.698, 21.406], [0.353, 5.689, 21.408], [9.06, 4.39, 19.742], [0.351, 3.163, 21.599], [3.849, 6.948, 22.992], [5.597, 0.408, 23.358], [2.098, 9.533, 21.882], [2.438, 2.325, 15.875], [0.349, 8.413, 21.589], [2.102, 5.656, 23.362], [5.601, 4.289, 21.887], [5.479, 4.96, 15.778], [3.66, 0.593, 19.275], [4.293, 7.217, 18.056], [5.599, 9.537, 21.888], [9.103, 4.287, 21.89], [7.506, 5.785, 19.234], [8.164, 5.107, 14.552], [6.971, 7.209, 17.9], [2.111, 8.342, 17.965], [5.584, 10.145, 19.62], [2.098, 2.845, 23.419], [2.347, 9.972, 13.295], [3.85, 3.171, 21.602], [2.072, 6.951, 19.482], [4.143, 2.201, 18.181], [3.75, 5.701, 19.285], [9.272, 1.702, 19.457], [9.098, 0.406, 23.356], [3.85, 8.42, 21.603], [0.349, 0.439, 21.404], [3.298, 4.878, 17.471], [3.679, 9.755, 17.856], [7.348, 5.699, 21.408], [0.528, 9.62, 17.743], [5.559, 8.933, 17.379], [9.1, 2.848, 23.416], [5.598, 5.658, 23.36], [2.298, 5.191, 14.994], [7.35, 1.702, 22.985], [2.286, 3.117, 17.638], [7.349, 8.42, 21.602], [2.098, 0.404, 23.355], [3.848, 1.698, 22.987], [8.947, 3.102, 18.076], [9.205, 6.872, 19.412], [2.075, 9.75, 19.818], [4.508, 4.916, 10.387], [10.375, 5.439, 15.505], [4.389, 9.273, 14.158], [1.785, 1.653, 18.943], [9.722, 8.629, 13.366], [5.597, 2.267, 16.257], [2.605, -0.067, 11.184], [1.485, 1.695, 13.887], [5.601, 7.657, 15.728], [3.607, 7.06, 14.003], [2.696, 7.946, 16.153], [3.88, 1.525, 12.923], [9.061, 9.713, 19.739], [7.363, 9.856, 17.655], [8.832, 7.44, 15.58], [7.998, 4.87, 17.378], [8.065, 3.512, 12.932], [5.244, 3.814, 12.67], [9.13, 8.334, 17.673], [7.637, 2.045, 14.934]]}, "notes_on_the_results": {"known_limit": "Where our DFT code holds a lanthanide's 4f shell in the core, it uses pslibrary's PAW files with an added f projector. That projector was set by agreement with VASP, so a repeat in VASP isn't wholly independent. "}, "run_times": ["melt and quench of 2 cells with the learned potential PET-MAD, 64 runs (164 atoms): 2,258 to 6,462 s each on 4 vCPUs (AMD EPYC, Intel Xeon).", "r²SCAN relaxation in our DFT code, 128 runs (164 atoms): 135 to 974 s each on 16 vCPUs (AMD EPYC, Intel Xeon).", "HSE06 single point in our DFT code, 4 runs (164 atoms): 419 to 680 s each on 16 vCPUs (AMD EPYC, Intel Xeon)."]}